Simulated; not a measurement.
{"formula": "MgSi", "space_group": "P2_1/m", "property": "electric field gradients and quadrupole couplings", "method": {"name": "r²SCAN", "program": "dft", "known_error": "In our tests on 74 crystals, 83 quadrupole couplings of various elements lay typically 10% from the measured ones, and within 25% four times in five, though small ones can be far off."}, "notes": ["The gradients are for atoms at rest. Vzz is the tensor's principal value of largest size. A coupling is the size of eQVzz/h, for the isotope's tabulated quadrupole moment Q (Stone, IAEA, INDC(NDS)-0833, 2021). A site's number counts its element's sites in the structure's order."], "caution": "Some of these results are doubtful; see the notes after them.", "structure": {"cell": {"a": 5.167, "b": 3.609, "c": 12.274, "beta": 97.36}, "sites": [["Mg", "2e", 0.0384, 0.25, 0.2777], ["Mg", "2e", 0.2524, 0.25, 0.9437], ["Mg", "2e", 0.425, 0.25, 0.6111], ["Si", "2e", 0.5209, 0.25, 0.2092], ["Si", "2e", 0.7336, 0.25, 0.8738], ["Si", "2e", 0.8959, 0.25, 0.5389]], "relaxed_in": "r²SCAN", "starting_structure": "a calculated one from the Open Quantum Materials Database"}, "values": {"sites": {"Mg1": {"Vzz_1e21_V_per_m2": -0.96, "asymmetry": 0.37, "Vzz_axis": "towards a neighbouring Si", "isotope": "25Mg", "quadrupole_coupling_size_MHz": 4.64, "highest_NQR_line_MHz": 1.36}, "Mg2": {"Vzz_1e21_V_per_m2": -0.92, "asymmetry": 0.07, "Vzz_axis": "towards a neighbouring Si", "isotope": "25Mg", "quadrupole_coupling_size_MHz": 4.45, "highest_NQR_line_MHz": 1.33}, "Mg3": {"Vzz_1e21_V_per_m2": -0.73, "asymmetry": 0.29, "Vzz_axis": "towards a neighbouring Si", "isotope": "25Mg", "quadrupole_coupling_size_MHz": 3.52, "highest_NQR_line_MHz": 1.04}, "Si1": {"Vzz_1e21_V_per_m2": -1.38, "asymmetry": 0.58}, "Si2": {"Vzz_1e21_V_per_m2": -1.63, "asymmetry": 0.7}, "Si3": {"Vzz_1e21_V_per_m2": -1.19, "asymmetry": 0.8}}}, "ground_state": {"method": "r²SCAN", "program": "dft", "energy_above_hull_meV_per_atom": 120, "magnetic_order": "none"}, "notes_on_the_results": {"notes": ["At Si1, Si2 and Si3, a coarser mesh of k-points may change the gradient by up to a quarter, or by 0.04 × 10²¹ V/m² where it is small."]}, "run_times": {"this_property": ["r²SCAN single point with electric field gradients, 2 runs (12 atoms): 6 s (378 k-points) and 10 s (864 k-points) on 16 vCPUs (AMD EPYC)."]}}